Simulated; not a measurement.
{"formula": "Ca4IrAu", "space_group": "C2/c", "property": "Mössbauer parameters", "of": {"nucleus": "197Au"}, "method": {"name": "r²SCAN", "program": "dft", "known_error": "Those of linear gold(I) were 11 to 38% too small, and those of square-planar gold(III) up to 1.9 mm/s off, most of all where the measured one is near zero."}, "notes": ["Spin–orbit coupling is left out, which can move the gradients at and beside Ir and Au. In our tests it moved some heavy elements' by next to nothing, and Bi's in Bi₂Se₃ by over half.", "The line was fitted to shifts from −1.47 to +2.45 mm/s, so one outside that range may be further off."], "values": {"sites": {"Au": {"isomer_shift_mm_per_s": null, "quadrupole_splitting_mm_per_s": 1.07, "Vzz_1e21_V_per_m2": 9.75, "asymmetry": 0.49, "Vzz_axis": "at 31° to its shortest bond (to Ca)"}}}, "structure": {"cell": {"a": 9.244, "b": 13.486, "c": 6.399, "beta": 122.38}, "sites": [["Ca", "8f", 0.119, 0.1716, 0.0885], ["Ca", "8f", 0.2073, 0.4398, 0.2781], ["Ir", "4e", 0, 0.0014, 0.25], ["Au", "4e", 0, 0.6372, 0.25]], "relaxed_in": "r²SCAN", "starting_structure": "a calculated one from the Alexandria database"}, "ground_state": {"method": "r²SCAN", "program": "dft", "energy_above_hull_meV_per_atom": 0, "magnetic_order": "none"}, "notes_on_the_results": {"notes": ["The parameters are for atoms at rest. Velocities are for the γ ray of 77.3 keV. The splitting has the sign of eQVzz, for the ground level's tabulated quadrupole moment Q of +547 mb (Stone, IAEA, INDC(NDS)-0833, 2021).", "At Au the isomer shift comes out as +7.14 mm/s.", "By Löwdin's projections in the DFT code, Au's d orbitals hold 9.70 electrons, and dxy + dx²−y² − (dxz + dyz)/2 − dz² is +0.01, with z along the axis of Vzz. These counts move charge from anions to cations, so they compare only between sites with like neighbours, and to about 0.03 electron. A positive imbalance makes Vzz more positive, but uneven p orbitals, which aren't counted, often outweigh it.", "The isomer shift is against a source in Pt, from the density at the nucleus by a straight line that is fitted to the measured shifts of 12 sites. It misses those by nearly a fifth of their range, so the shift isn't given as a value."]}, "run_times": {"this_property": ["r²SCAN single point with electric field gradients (12 atoms, 576 k-points): 4.3 min on 4 vCPUs (Intel Xeon).", "r²SCAN single point with electric field gradients on a coarser k-mesh as a check (12 atoms, 288 k-points): 23 s on 4 vCPUs (AMD EPYC).", "r²SCAN single point (12 atoms, 288 k-points): 22 s on 16 vCPUs (AMD EPYC).", "Together these used 25 vCPU-minutes."]}}